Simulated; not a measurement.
{"what": "The least recoil energy that knocks F off a surface, as in sputtering and in the ion step of plasma atomic layer etching", "surface": "bare monoclinic HfO₂(-111), then modified (added HF: 2 in the cell, or 1.5 per nm²)", "kick": "It's given to the F atom, along the outward normal.", "series": "Other records change the material, its ending, the modifier, its coverage, the kicked atoms or the angle.", "method": "Born–Oppenheimer molecular dynamics in plane-wave PAW DFT, with r²SCAN in VASP, a cutoff of 400 eV and no dipole correction. It has Γ alone, Gaussian smearing of 0.08 eV, whose free energy it follows, and the PAW files F, H, Hf_pv and O.", "search": "The kicked atoms are given one common velocity, and the rest start still, at 0 K. Velocity Verlet moves them on VASP's forces, with no thermostat and a time step that keeps each move under about 0.1 Å. As bonds stretch, the electrons are solved again from spin-polarised starts, and a lower state is taken. A trial near the threshold then goes back to about where that state became the lower. The energy that it still gains is added to the outward motion of the kicked atoms and their ligands. A trial ends once the leading atom has turned back, or has come clear, with whatever it carries, by 2.5 Å more than the covalent radii's sum and at least 4 Å, or by 0.8 Å less once it's over the whole slab and pulled by under 0.2 eV/Å. One that does neither in 1.6 ps or 700 steps, or that nears the slab's next image, counts as not leaving. One that is clear counts as leaving if it has energy to spare. That is its kinetic energy along the normal, less the binding that remains and the numerical drift of the total energy, of which a hot molecule, or one with atoms that weren't kicked, is charged only its rise's share. The binding comes from the slab and the fragment calculated apart, each neutral and as it stands. Kicks are tried until one that takes it off and one that doesn't lie within 6%. That assumes that a stronger kick never does less, which can fail where the atom runs into others or can take them with it. Where that seemed likely, a weaker kick was tried too.", "limits": "This is one site and one direction, and counts only the first flight. What leaves is taken to be neutral, and the electrons stay in their lowest state that was found. Their total spin is free to change, which a real flight may be too quick for, and would then cost more. There are no vibrations, which would spread the threshold, and no spin–orbit coupling, which would lower it for a heavy open-shell atom. It isn't the ion energy at which sputtering begins, since an ion passes on only part of its energy, and that has to be turned outwards.", "check_against_measurements": "Three thresholds in r²SCAN were checked against electron-beam damage. A threshold's largest part is the energy to free an atom, which was checked by 24 elements' cohesive energies, without zero-point or spin–orbit terms. In r²SCAN those are a mean of 0.36 eV (6%) off, and the differences between elements 0.51 eV (25%), of which 94% have the right sign. The three thresholds meet the marks that were set beforehand, and those differences miss theirs, of 20%. Neither check has a surface of this sort, so it's unchecked.", "slab": "Hf₃₆F₂H₂O₇₂, over 131 Å². The slab was cut from the bulk crystal, with 3 trilayers, of which the lowest is held. Its back is bare and relaxed. The modified layer is the lowest, in r²SCAN+rVV10 in our DFT code, of those that learned potentials proposed after 4,560 trial structures. A plasma leaves a layer that is less ordered, and often thicker. Its lattice is r²SCAN+rVV10's, from our DFT code. Its free atoms were relaxed in r²SCAN in VASP, to a largest force of 0.04 eV/Å.", "threshold_in_r²SCAN": {"eV": 7.83, "between_eV": [7.596, 8.014], "found": "where the spare energy vanishes, by interpolation", "the_F_leaves_just_above_it_as": "F", "ratio_to_the_frozen_removal_energy": 1.08}, "doubts": ["Some of these results are doubtful; see the notes after them."], "the_kicked_atoms": {"about": "In r²SCAN, before the kick. Bonds are judged by distance, up to 1.25 times the covalent radii's sum, but none is counted between a compound's cations, and only one for an H on a non-metal. Bader's charges scatter by about 0.1 e between like atoms.", "kicked_mass_Da": 19.0, "depth_of_the_F_under_the_highest_atom_Å": 0.07, "bonds_to_the_rest_Å": {"F–Hf": [1.96]}, "Bader_charges_e": {"the_kicked_F": -0.74, "mean_of_the_atoms_that_hold_it": {"Hf": 2.66}}, "the_slab's_gap_on_these_k_points_eV": 4.58}, "frozen_removal_energy": {"about": "The energy to take the kicked atoms far away with every atom frozen, theirs and the slab's, as single points on the r²SCAN structure. The slab and the free atoms are each neutral, and each the lowest that a few starting spins led to. The other methods start from r²SCAN's electronic states, and only rVV10 has long-range dispersion. Nothing relaxes, so it's more than a desorption energy.", "eV": {"r²SCAN": 7.25, "r²SCAN+rVV10": 7.3, "PBEsol": 7.51, "RPBE": 6.9, "HSE06": 7.07}, "the_methods": "agree that it costs energy", "spread_eV": 0.61, "spread_%_of_r²SCAN's": 8.4, "moments_in_r²SCAN_μB": {"free F": 1, "the slab that is left": 1.0}}, "trials_in_r²SCAN": [{"kick_eV": 7.596, "outcome": "F comes clear, but would fall back", "after_fs": 51, "steps_calculated": 38, "highest_rise_Å": 3.23, "kinetic_energy_along_the_normal_eV": 2.34, "binding_that_remains_eV": 2.46, "spare_eV": -0.22, "drift_of_the_total_energy_%_of_the_kick": 1.4}, {"kick_eV": 8.014, "outcome": "F leaves", "after_fs": 49, "steps_calculated": 37, "highest_rise_Å": 3.23, "kinetic_energy_along_the_normal_eV": 2.73, "binding_that_remains_eV": 2.46, "spare_eV": 0.18, "drift_of_the_total_energy_%_of_the_kick": 1.1}, {"kick_eV": 8.455, "outcome": "F leaves", "after_fs": 46, "steps_calculated": 36, "highest_rise_Å": 3.2, "kinetic_energy_along_the_normal_eV": 3.17, "binding_that_remains_eV": 2.47, "spare_eV": 0.61, "drift_of_the_total_energy_%_of_the_kick": 1.0}, {"kick_eV": 10.46, "outcome": "F leaves", "after_fs": 38, "steps_calculated": 36, "highest_rise_Å": 3.22, "kinetic_energy_along_the_normal_eV": 5.11, "binding_that_remains_eV": 2.47, "spare_eV": 2.55, "drift_of_the_total_energy_%_of_the_kick": 0.8}], "the_slowest_flight_that_left": {"about": "In r²SCAN, after the kick of 8.014 eV. The rise, the kinetic energy and the pull are along the normal, for the centre of mass of the kicked atoms with any ligands that hung on them, less any that have broken away. Their moment is that within the PAW spheres, which hold only part of it.", "columns": ["fs", "rise_Å", "kinetic_energy_eV", "the_cell's_potential_energy_eV", "pull_back_eV_per_Å", "moment_μB"], "rows": [[6.14, 0.54, 6.84, 1.2, 2.94, 0.0], [12.94, 1.07, 5.4, 2.6, 2.34, 0.0], [19.26, 1.52, 4.48, 3.44, 1.78, 0.0], [27.61, 2.05, 3.7, 4.22, 1.19, 0.0], [36.56, 2.58, 3.16, 4.72, 0.82, 0.0], [45.56, 3.07, 2.82, 5.03, 0.59, 0.0]], "hardest_pull_eV_per_Å": 2.94, "at_a_rise_of_Å": 0.54, "as_F_comes_clear": {"angle_from_the_normal_deg": 3, "kinetic_energy_of_its_sideways_motion_eV": 0.01, "kinetic_energy_of_the_slab_eV": 0.25, "largest_move_of_an_atom_of_the_slab_Å": 0.86}}, "least_energy_of_a_particle_that_could_give_the_kick": {"about": "By the kinematics of one elastic head-on collision, from the r²SCAN threshold. They hold only for one direct hit from behind the atom, as by an electron that has crossed a thin foil, and aren't thresholds for a plasma's ions.", "an_ion_eV": {"He": 13.6, "Ne": 7.83, "Ar": 8.96, "Kr": 13.0, "Xe": 17.7}, "an_electron_keV": 63.8}, "tests_of_the_method": {"The frozen removal energy in r²SCAN on a shifted 2×2 mesh": {"eV": 7.26, "difference_eV": 0.01, "difference_%": 0.1}}, "structure": {"about": "In Å, with atoms counted from 0.", "cell": [[11.87, 0.0, 0.0], [-4.945, 11.033, 0.0], [0.0, 0.0, 23.5]], "symbols": ["O", "O", "O", "O", "O", "O", "O", "O", "O", "Hf", "Hf", "Hf", "O", "O", "O", "Hf", "Hf", "Hf", "Hf", "Hf", "Hf", "O", "O", "O", "Hf", "Hf", "Hf", "O", "O", "O", "O", "O", "O", "O", "O", "O", "O", "O", "O", "O", "O", "O", "O", "O", "O", "Hf", "Hf", "Hf", "O", "O", "O", "Hf", "Hf", "Hf", "Hf", "Hf", "Hf", "O", "O", "O", "Hf", "Hf", "Hf", "O", "O", "O", "O", "O", "O", "O", "O", "O", "O", "O", "O", "O", "O", "O", "O", "O", "O", "Hf", "Hf", "Hf", "O", "O", "O", "Hf", "Hf", "Hf", "Hf", "Hf", "Hf", "O", "O", "O", "Hf", "Hf", "Hf", "O", "O", "O", "O", "O", "O", "O", "O", "O", "F", "F", "H", "H"], "positions": [[-3.286, 10.529, 2.0], [2.319, 6.852, 2.0], [7.924, 3.174, 2.0], [4.985, 4.093, 2.448], [10.59, 0.416, 2.448], [-0.62, 7.771, 2.448], [4.385, 0.5, 2.553], [5.045, 7.855, 2.553], [-1.22, 4.177, 2.553], [-1.768, 9.662, 2.904], [3.837, 5.984, 2.904], [9.442, 2.306, 2.904], [2.559, 4.306, 2.949], [8.164, 0.628, 2.949], [-3.046, 7.983, 2.949], [3.79, 2.556, 3.16], [4.451, 9.911, 3.16], [-1.815, 6.234, 3.16], [0.645, 3.773, 3.445], [6.25, 0.095, 3.445], [6.91, 7.45, 3.445], [1.771, 1.988, 3.136], [2.431, 9.343, 3.136], [8.036, 5.665, 3.136], [0.579, 0.316, 3.425], [1.239, 7.671, 3.425], [6.844, 3.994, 3.425], [5.826, 2.098, 3.943], [6.486, 9.454, 3.943], [0.221, 5.776, 3.943], [0.09, 9.564, 4.154], [5.695, 5.886, 4.154], [-0.571, 2.208, 4.154], [-2.697, 10.416, 4.492], [2.908, 6.738, 4.492], [8.513, 3.06, 4.492], [3.736, 2.907, 5.118], [4.39, 10.246, 5.135], [-1.868, 6.574, 5.116], [1.029, 3.838, 5.487], [6.642, 0.16, 5.5], [7.293, 7.545, 5.488], [0.233, 0.272, 5.725], [0.901, 7.64, 5.72], [6.49, 3.945, 5.73], [5.498, 2.03, 6.031], [6.129, 9.381, 6.023], [-0.101, 5.696, 6.027], [4.225, 0.425, 6.181], [4.871, 7.783, 6.202], [-1.376, 4.107, 6.223], [0.368, 9.601, 6.265], [5.996, 5.928, 6.271], [-0.302, 2.25, 6.28], [-2.667, 10.889, 6.452], [2.929, 7.174, 6.495], [8.525, 3.528, 6.487], [-1.572, 9.051, 6.554], [4.068, 5.35, 6.59], [9.64, 1.669, 6.534], [2.762, 3.792, 6.73], [8.37, 0.113, 6.765], [-2.838, 7.44, 6.72], [1.763, 1.84, 7.049], [2.434, 9.173, 7.082], [8.054, 5.52, 7.021], [1.632, 5.603, 7.226], [7.233, 1.915, 7.266], [-3.982, 9.293, 7.269], [4.445, 2.826, 7.594], [5.184, 10.256, 7.632], [-1.072, 6.639, 7.568], [0.422, 10.067, 8.306], [6.095, 6.51, 8.243], [-0.266, 2.622, 8.316], [-2.351, 10.96, 8.568], [3.173, 7.242, 8.65], [8.895, 3.552, 8.561], [2.419, 3.693, 8.83], [8.014, 0.0, 8.864], [-3.122, 7.382, 8.824], [1.471, 1.752, 9.204], [2.174, 9.066, 9.221], [7.688, 5.438, 9.328], [0.3, 0.138, 9.658], [0.873, 7.495, 9.713], [6.434, 3.826, 9.211], [2.001, 5.648, 9.507], [7.644, 2.048, 9.447], [-3.578, 9.366, 9.319], [4.503, 3.259, 9.531], [5.179, 10.57, 9.591], [-1.104, 6.86, 9.528], [5.721, 1.483, 9.88], [6.419, 8.841, 9.872], [-0.011, 5.09, 9.502], [-0.596, 10.892, 9.788], [5.126, 7.129, 9.834], [-1.323, 3.486, 9.813], [-1.711, 9.088, 10.23], [4.075, 5.249, 10.027], [9.702, 1.493, 10.044], [3.262, 1.675, 10.257], [3.947, 9.019, 10.281], [-2.309, 5.386, 10.272], [0.414, 2.722, 10.835], [0.997, 9.961, 10.858], [6.617, 6.239, 10.742], [1.795, 5.273, 11.42], [8.153, 3.171, 11.051], [0.92, 3.397, 11.323], [0.768, 9.265, 11.489]], "held_atoms": [0, 1, 2, 3, 4, 5, 6, 7, 8, 9, 10, 11, 12, 13, 14, 15, 16, 17, 18, 19, 20, 21, 22, 23, 24, 25, 26, 27, 28, 29, 30, 31, 32, 33, 34, 35], "kicked_atoms": [108], "direction_of_the_kick": [0, 0, 1], "moves_of_over_0.2_Å_by_the_end_of_the_trial_at_8.014_eV": {"O 95": [0.05, 0.0, 0.23], "O 100": [-0.16, 0.0, 0.19], "F 108": [-0.05, -0.01, 3.23], "H 110": [-0.23, -0.71, 0.42], "H 111": [0.18, 0.19, 0.16]}}, "notes_on_the_results": {"doubts": ["At 8.014 eV, F came clear with no moment, though it has an odd number of electrons when neutral. So it's probably an ion there, and the binding that remains, 2.46 eV (31% of the kick), includes the cost of making it neutral. As an ion, it may leave after a weaker kick."]}, "run_times": ["r²SCAN relaxation in VASP (112 atoms): 709 s on 32 vCPUs (AMD EPYC).", "single point in VASP (r²SCAN), 8 runs (111 to 112 atoms): 128 to 882 s each on 32 vCPUs (AMD EPYC, Intel Xeon).", "single points of a free atom or molecule in VASP, in several spin states (r²SCAN) (1 atoms): 45 s on 16 vCPUs (AMD EPYC).", "a leg of a r²SCAN trajectory in VASP, 4 runs (112 atoms): 2,163 to 3,915 s each on 32 vCPUs (AMD EPYC, Intel Xeon).", "single points in VASP (r²SCAN, r²SCAN+rVV10, PBEsol, RPBE), 2 runs (111 to 112 atoms): 301 to 459 s each on 32 vCPUs (AMD EPYC, Intel Xeon).", "single points of a free atom or molecule in VASP, in several spin states (r²SCAN, r²SCAN+rVV10, PBEsol, RPBE) (1 atoms): 59 s on 16 vCPUs (AMD EPYC).", "r²SCAN single point in VASP, with Bader's charges by critic2 (112 atoms): 107 s on 32 vCPUs (AMD EPYC).", "single points in VASP (r²SCAN, HSE06), 2 runs (111 to 112 atoms): 1,584 to 2,025 s each on 32 vCPUs (AMD EPYC, Intel Xeon).", "single points of a free atom or molecule in VASP, in several spin states (r²SCAN, HSE06) (1 atoms): 47 s on 16 vCPUs (AMD EPYC)."]}